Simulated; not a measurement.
{"formula": "AuGaS2", "space_group": "R-3m", "property": "refractive index and optical absorption", "method": {"name": "r²SCAN by independent particles, moved to HSE06's gap, without excitons, local fields, phonons or spin–orbit coupling", "program": "dft", "known_error": "In our tests on 54 crystals with direct gaps over 1.2 eV, it missed the refractive index measured below the gap by 3% on average, while Abbe numbers were about a quarter too high, and absorption near the edge was often only half the measured."}, "notes": ["If p, d or f levels of Au form a band edge, spin–orbit coupling mixes them, which can brighten a weak or forbidden transition, though not one that parity forbids.", "The onsets share the error of HSE06's gap. In our tests on 150 semiconductors to which it gave 1 to 4 eV, HSE06 missed the measured gap by 0.3 eV on average, and was up to about 1 eV too narrow in ionic ones."], "caution": "Some of these results are doubtful; see the notes after them.", "values": {"refractive_index_at_long_wavelengths": 2.77, "electronic_permittivity": 7.69, "refractive_index_at_589_nm": 3.03, "refractive_index_at_589_nm_by_polarisation": {"across c": 2.94, "along c": 3.2}, "birefringence_at_long_wavelengths": 0.303, "birefringence_at_589_nm": 0.258, "abbe_number": null, "onset_of_direct_absorption_at_1_per_μm_eV": 2.46, "onset_above_band_gap_eV": 0.94, "onset_of_direct_absorption_at_10_per_μm_eV": 2.99, "direct_absorption_at_589_nm_per_μm": 0, "efficiency_of_an_ideal_solar_cell_0.5_μm_thick_by_direct_absorption_percent": 7.4}, "structure": {"cell": {"a": 3.605, "c": 21.499}, "sites": [["Au", "3a", 0, 0, 0], ["Ga", "3b", 0, 0, 0.5], ["S", "6c", 0, 0, 0.1065]], "relaxed_in": "r²SCAN", "starting_structure": "a calculated one from the Alexandria database"}, "ground_state": {"method": "r²SCAN", "program": "dft", "energy_above_hull_meV_per_atom": 55, "magnetic_order": "none"}, "notes_on_the_results": {"notes": ["Every transition is moved up by 0.64 eV, which makes the least direct gap 2.44 eV, as in HSE06. The band gap in HSE06 is 1.52 eV, and without phonons nothing is absorbed between the two.", "The transition across r²SCAN's least direct gap, at Γ, is forbidden or nearly so: its Kane energy 2|p|²/m is under 0.01 eV. The first transition at that point whose mean Kane energy is 1 eV or more lies 0.88 eV higher.", "The polarisations' onsets lie close together: their spread, from where one reaches 1 per μm to where all do, is 0.04 eV.", "Up to 9 eV, the mean ε₂, smoothed by 0.1 eV, has peaks of 11 at 4.8 eV, 11 at 6.5 eV and 9.1 at 7.3 eV.", "The mean index rises by 0.3332 from 656 to 486 nm, for an Abbe number of 6.1, which doesn't count, since the crystal absorbs at or near those wavelengths.", "Sunlight (AM1.5G) offers 28.3 mA/cm² above the band gap of 1.52 eV, of which a film 500 nm thick on a mirror, with no reflection at its front, absorbs 6.7 by direct transitions. With only the radiative loss of a perfect absorber with that gap, a film's efficiency would be 7.4%. With so indirect a gap a real film also absorbs with a phonon's help, as silicon does, and could be far more efficient.", "Spin–orbit coupling, which is left out, narrows the least direct gap by 0.19 eV, and may move the onsets by as much.", "The remaining notes are on the crystal's structure and ground state.", "Another structure of this formula, one built by analogy with a form of AgGaS₂, in space group Cc, lies 21 meV per atom below the crystal.", "At its size, the gap in r²SCAN is typically 20 to 40% too narrow, by our tests, and can be under half the real one."]}, "run_times": {"this_property": ["HSE06 single point with band energies (4 atoms, 256 k-points, bands at 2 k-points): 13 s on 16 vCPUs (Intel Xeon).", "r²SCAN single point with independent-particle optics (4 atoms, 242 k-points, 121-point k-mesh for the optics, 39 bands, k·p interpolation between the k-points): 16 s on 4 vCPUs (Intel Xeon).", "r²SCAN single point with independent-particle optics (4 atoms, 242 k-points, 1 k-point for the optics, 8 empty bands): 6 s on 4 vCPUs (Intel Xeon).", "Together these used 4.9 vCPU-minutes."]}}